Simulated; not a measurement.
{"formula": "CdAlSbSe", "space_group": "R3m", "property": "surface energy and band edges", "of": {"face": "(1 0 -1 1)", "terminations": ["Cd, with Sb at 0.48 Å beneath it as cut", "Se, with Al at 0.42 Å beneath it as cut"]}, "method": {"name": "r²SCAN+rVV10 on a slab, with HSE06 for the band edges that are marked so", "program": "dft", "known_error": "We haven't tested such a face's values against measurement."}, "notes": ["The cut breaks 6.4 Cd–Se (2.69 Å) and 3.2 Al–Sb (2.65 Å) bonds per nm², for the two new faces together.", "The slab's two sides differ, so its energy and stress are their means, and any pair of numbers is in the order of the terminations.", "The slab is bare and stoichiometric. A learned potential (PET-OMat) chose its cut and starting positions, from which r²SCAN+rVV10 relaxed it, with its middle held. A reconstruction may have been missed.", "The remaining notes are on the crystal's structure and ground state.", "Without spin–orbit coupling, a narrow gap in r²SCAN+rVV10 of a compound of Sb, Te, Hg or Tl can be too wide as well as too narrow.", "With spin–orbit coupling a gap in r²SCAN+rVV10 is usually too narrow, so it needn't be nearer the real one than the gap without."], "caution": "Some of these results are doubtful; see the notes after them.", "values": {"mean_surface_energy_J_per_m2": 0.77, "ionisation_energy_eV": null, "electron_affinity_eV": null, "mean_tensile_surface_stress_averaged_over_directions_N_per_m": 0.1, "outer_atoms_move_out_from_slab_middle_A": [{"Cd": -1.04}, {"Se": 0.17}]}, "structure": {"cell": {"a": 4.331, "c": 21.153}, "sites": [["Cd", "3a", 0, 0, 0], ["Al", "3a", 0, 0, 0.4951], ["Sb", "3a", 0, 0, 0.8693], ["Se", "3a", 0, 0, 0.3805]], "relaxed_in": "r²SCAN+rVV10", "starting_structure": "a calculated one, made by putting other elements into a structure from the Materials Project or the Crystallography Open Database and relaxing it with the learned potential PET-OMat", "slab": {"atoms": 24, "thickness_A": 22.2, "surface_cell": {"a": 4.33, "b": 7.48, "gamma": 106.8}}}, "ground_state": {"method": "r²SCAN+rVV10", "program": "dft", "energy_above_hull_meV_per_atom": 0, "magnetic_order": "none"}, "notes_on_the_results": {"notes": ["Once relaxed, the slab seems to have an electric field inside, which tilts its levels from one face to the other. So its levels are unreliable, and aren't given as values.", "Relaxing moves Cd atoms by up to 1.2 Å, so the values are of a face that has rearranged, and may no longer end as it was cut.", "The slab has a gap of at most 0.2 eV, because its faces have states of their own or charge passes between them. Moments or a larger reconstruction could widen the gap and lower the energy.", "The values leave out spin–orbit coupling, which takes the crystal's gap from 0.89 to 0.70 eV, and can move both band edges."]}, "run_times": {"this_property": ["The learned potential PET-OMat, first guess at the structure, which DFT may not use (4 atoms): 16 s on 4 vCPUs (AMD EPYC).", "The learned potential PET-OMat, screening and relaxations of candidate slabs, 4 runs (at most 128 atoms): from 40 s (1 face) to 3.2 min (12 faces) on 16 vCPUs, summing to 5.9 min.", "r²SCAN+rVV10 relaxation in a fixed cell, 4 runs (cell with vacuum): from 22 s (16 atoms, 18 k-points, 5 steps) to 54 s (24 atoms, 18 k-points, 6 steps) on 16 vCPUs (AMD EPYC), summing to 2.6 min.", "r²SCAN+rVV10 single point, 12 runs (cell with vacuum): from 18 s (16 atoms, 28 k-points) to 2.0 min (24 atoms, 104 k-points) on 16 vCPUs (AMD EPYC), summing to 10 min.", "r²SCAN+rVV10 single point, 7 runs: from 14 s (4 atoms, 252 k-points) to 3.5 min (4 atoms, 1,872 k-points) on 4 vCPUs, summing to 9.4 min.", "r²SCAN+rVV10 single point with band energies, 2 runs (cell with vacuum): 77 s (40 atoms, 16 k-points, bands at 20 k-points) and 1.9 min (24 atoms, 28 k-points, bands at 35 k-points) on 16 vCPUs (AMD EPYC).", "r²SCAN+rVV10 single point with band energies (4 atoms, 196 k-points, bands at 1 k-point): 16 s on 4 vCPUs (Intel Xeon).", "HSE06 single point with band energies (4 atoms, 196 k-points, bands at 1 k-point): 25 s on 16 vCPUs (AMD EPYC).", "HSE06 single point, 2 runs (cell with vacuum): 6.4 min (16 atoms, 16 k-points) and 9.4 min (28 atoms, 9 k-points) on 16 vCPUs (AMD EPYC).", "Together these used 11 vCPU-hours.", "These runs were for 5 cuts of its faces together."]}}